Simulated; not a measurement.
{"formula": "CeAsSe", "space_group": "Pnma", "property": "plasma frequency and Fermi velocity", "method": {"name": "r²SCAN", "program": "The DFT code and BoltzTraP2 26.3.1", "known_error": "In our tests on 28 metals, its plasma frequencies missed the measured ones by 13% in the median and were mostly too high, most of all in the magnets Fe and FeSn, at 1.7 and 2.6 times the measured."}, "notes": ["BoltzTraP2 interpolated the bands from 180 irreducible k-points. The sums over the Fermi surface are at 300 K, without spin–orbit coupling. The plasma frequency is Drude's, unscreened. All electrons are taken to have one mean free path λ, which isn't calculated. Correlations that make electrons heavier are left out.", "These are the figures of the magnetic order that is given, and can change much with that order.", "Where Ce's 4f states lie at the Fermi level, their correlation can make the real velocity and plasma frequency far lower.", "The remaining notes are on the crystal's structure and ground state.", "r²SCAN leaves the 4f electron of trivalent Ce at the Fermi level, which can make an insulator a metal. A partly filled 4f shell has several states in r²SCAN, and a calculation can end in one that is up to 0.1 eV per atom above the lowest.", "r²SCAN can give a metal moments that are too large, or that the real one lacks, and can choose the wrong order."], "caution": "Some of these results are doubtful; see the notes after them.", "structure": {"cell": {"a": 5.815, "b": 5.791, "c": 17.806}, "sites": [["Ce", "4c", 0.0103, 0.25, 0.1374], ["Ce", "4c", 0.4884, 0.25, 0.856], ["As", "8d", 0.2139, 0.0335, 0.5018], ["Se", "4c", 0.008, 0.25, 0.3126], ["Se", "4c", 0.4915, 0.25, 0.6825]], "relaxed_in": "r²SCAN", "starting_structure": "a measured one from the Crystallography Open Database"}, "values": {"plasma_frequency_eV": 0.98, "rms_fermi_velocity_1e5_m_per_s": 1.64, "resistivity_times_mean_free_path_1e-16_ohm_m2": 175, "lowest_plasma_frequency_eV": 0.12, "highest_plasma_frequency_eV": 1.57, "resistivity_times_mean_free_path_along_best_axis_1e-16_ohm_m2": 94.8, "resistivity_times_mean_free_path_along_worst_axis_1e-16_ohm_m2": null, "spin_polarisation_of_current_percent": -48}, "ground_state": {"method": "r²SCAN", "program": "dft", "energy_above_hull_meV_per_atom": 0, "magnetic_order": "ferromagnetic", "kind_of_order_is_decided_in_this_method": false}, "notes_on_the_results": {"notes": ["The plasma frequency is 1.57 eV along a, 0.64 along b and 0.12 along c, with a root mean square of 0.98.", "The resistivity times λ is 94.8 × 10⁻¹⁶ Ω m² along a, 177 along b and 1100 along c, with a harmonic mean of 175. A product of over 999 isn't given as a value, since it is only rough, and the k-mesh's noise can make it far too low.", "The mean plasma frequency is 0.50 eV for the majority spin and 0.84 eV for the minority spin, which add in squares. In these sums the two spins have 0.32 and 0.02 states per eV and atom, with root-mean-square velocities of 0.87 and 5.59 × 10⁵ m/s. With one relaxation time, the current's spin polarisation is 48%, in favour of the minority spin.", "A plasma frequency under 0.2 eV may be mostly the k-mesh's noise.", "The remaining notes are on the crystal's structure and ground state.", "The magnetic order is undecided, since the lowest states are too close to rank with confidence."]}, "run_times": {"this_property": ["r²SCAN single point with band energies, with its SCF unconverged, 9 runs (24 atoms, 144 k-points, spin-polarised): from 7.3 min to 40 min (both of those: bands at 320 k-points) on 16 vCPUs, summing to 3.7 h.", "r²SCAN single point with band energies, 5 runs (24 atoms, 144 k-points, spin-polarised): from 25 min (bands at 180 k-points) to 41 min (bands at 320 k-points) on 32 vCPUs, summing to 2.9 h.", "BoltzTraP2, band interpolation and Boltzmann transport, 3 runs (24 atoms, 16 bands): from 4 s (33 irreducible k-points) to 6 s (180 irreducible k-points) on 4 vCPUs (AMD EPYC), summing to 15 s.", "Together these used 154 vCPU-hours."]}}